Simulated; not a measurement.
{"step": "AlH(CH3)2* → AlH(CH3)* + CH3*", "covered_by": "I*, 9 in the cell, or 6.4 a nm²", "face": "Al₃Ti(110)", "about": "Part of a network of reactions for the thermal atomic layer deposition of Al3Ti on itself. The slab was cut from the crystal at rev-vdW-DF2's lattice (a = 3.833, c = 8.610 Å), and is 8.1 Å thick, with its lowest 57% of atoms held and Al outermost. In rev-vdW-DF2 it had the lowest surface energy of 23 endings of 9 low-index faces that aren't polar, each in its smallest cell, at chemical potentials midway between those of the film's equilibria with its two neighbouring solids. In rev-vdW-DF2's tests of this slab with Cl, CO and an adatom, a finer k-mesh than the energies' moved an energy of adsorption by up to 0.03 eV (1.9%), a wider cell (where the site was the same) by 0.007 eV (0.5%), and more held layers by 0.07 eV (4.5%), where the percentages are of those energies' mean size.", "method": "Plane-wave PAW DFT in our DFT code. rev-vdW-DF2 made the structures and vibrations, from starts that learned potentials proposed, and r²SCAN+rVV10, optB88-vdW and RPBE are single points on those structures. optB88-vdW is close kin to rev-vdW-DF2, so their agreement shows little. RPBE has no dispersion, so it binds large fragments too weakly, to the slab and to each other. A star marks what is adsorbed. Energies are electronic, with no zero-point energy unless they say so. PET-MAD ran with D3 dispersion. The slab is Al66Ti18, with its lowest 48 atoms held, in a cell of 1.40 nm² by 27.5 Å, with a dipole correction. Its k-mesh is 2×2 shifted for structures and 3×3 shifted for energies, which are extrapolated from a Gaussian smearing of 0.2 eV. Each energy had a search for lower electronic states. rev-vdW-DF2's also tested for a magnet, and the other methods have spin only where it found one. In a bond or a structure the slab's atoms are marked (s) and the layer's (l), and z is from the slab's highest atom under the layer alone. Atoms count as bonded within 1.22 times the sum of their covalent radii plus 0.1 Å, and hollows of different stacking aren't told apart. Wavenumbers are with the slab held still, so by the reduced mass the stretch of a bond to one of its atoms is too low, by up to about half where that atom is much the lighter. The layer is held still too, so the stretch of a heavy atom's bond to one of its light atoms can be several times too low. The layer's copies are spectators, and whatever the equation names is added to them. Every structure has that same count, which stay whole on the slab but are arranged anew, and its energy is taken against the layer alone, as its own search arranged it, which needn't be the lowest way. What is added can squeeze the spectators into the rest of a small cell, which can cost more than on a wide face at this coverage. Only a metal atom that is added, bare or in a complex, may bond to spectators, and not if one of its ligands is their like. Any other bond to one counts as another species, and so as another step. Whether such a layer would form, or last at a process's temperature, isn't tested here. Each reactant and product is at its lowest found, in a cell of its own with the whole layer. But AlH(CH3)2* was sought by landing the free molecule, so a lower form may lie behind a barrier. A path may pass through such a form, and the values still count from the given one.", "the_layer_alone_in_rev-vdW-DF2": {"copies_by_their_bonds": {"I to 1 Al": 3, "I to 1 Al and 1 Ti": 2, "I to 2 Al and 1 Ti": 2, "I to 2 Al": 2}}, "search": "The learned potential PET-MAD began 18 scans and 40 guesses with the bonds half made, tried tops in 80 further arrangements of the spectators, and refined the lowest. Another search began from a low pose of AlH(CH3)2* that DFT had relaxed. DFT tried only the lowest few paths, and a lower one may exist. Moves between sites, of the spectators too, are taken to be faster than the step.", "known_errors": ["Against 15 barriers of small molecules on Ru, Rh, Ir and NiAl, derived from measurements (three are those of functionals that match molecular beams, one of them RPBE), the mean absolute error was 0.41 eV (46% of the mean size) in rev-vdW-DF2, 0.50 (55%) in r²SCAN+rVV10, 0.35 (39%) in optB88-vdW and 0.16 (18%) in RPBE. On average rev-vdW-DF2 put the 7 from the gas 0.56 eV (77%) too low, the 5 splittings on the surface 0.29 eV (31%) too low and the 3 recombinations 0.28 eV (22%) too high. In rev-vdW-DF2, 29 differences between them of over 0.2 eV (0.87 on average) were 58% off, and 86% had the right sign. So rev-vdW-DF2 missed our pass mark (0.2 eV and 25%, with differences under 50% off and 85% right in sign). RPBE met it. Trends between faces are barely tested. No measured case had a halogen, a precursor or a large ligand, or was on Mo or a silicide.", "In all 26 whole reactions that were checked against tabulated enthalpies (of metal halides, carbonyls and RuO₄), all four methods put the way from the gaseous precursor to the film too far uphill, by a mean 1.6 to 1.9 eV a molecule (47% to 57% of the mean size). Their spread doesn't show this error, and how it's shared among the steps is unknown.", "That check is of clean faces. Among spectators only two values were checked, water's binding among O on Ru and CO's barrier to burning among O on Rh (with 0.44 of a layer, against the measured 0.5), and the mean absolute error was 0.18 eV (20% of the mean size) in rev-vdW-DF2, 0.33 (37%) in r²SCAN+rVV10, 0.18 (21%) in optB88-vdW and 0.27 (30%) in RPBE. These are too few for a pass.", "A lower arrangement may exist. A fragment that is no step's reactant has seldom had such a start.", "Of 161 random states and tops on covered faces, a search twice as long from another seed found one lower by over 0.1 eV for 29 (18%), by 1.12 eV at most, and only a higher one for 25. It found one for 1 of the 2 that had none.", "In 14 random cases with no spin in the narrower cells, VASP's r²SCAN+rVV10 gave the saddles' heights over their two ends within 0.008 eV of this program's on average (1.0% of their mean size), and 0.04 eV at worst."], "outcome": "The top is a saddle that was converged on DFT's forces, with a negative curvature along its mode. DFT relaxations from its two sides gave the structures before and after it. Those could stop at 0.05 eV/Å, so either may be a shelf and no true minimum.", "top_above_the_reactants_eV": {"covered": {"rev-vdW-DF2": 0.54, "r²SCAN+rVV10": 0.55, "optB88-vdW": 0.58, "RPBE": 0.75, "range": "0.21 eV, 35% of their mean size (0.04 eV without RPBE)"}, "clean": {"rev-vdW-DF2": 0.0, "r²SCAN+rVV10": 0.0, "optB88-vdW": 0.0, "RPBE": 0.0}}, "top_above_the_free_molecule_eV": {"covered": {"rev-vdW-DF2": -0.42, "r²SCAN+rVV10": -0.51, "optB88-vdW": -0.47, "RPBE": 0.8, "range": "1.31 eV, 238% of their mean size (0.09 eV without RPBE)", "signs": "differ, but only by RPBE's"}, "clean": {"rev-vdW-DF2": -1.48, "r²SCAN+rVV10": -1.71, "optB88-vdW": -1.43, "RPBE": -0.81}}, "top_above_the_products_eV": {"covered": {"rev-vdW-DF2": 0.03, "r²SCAN+rVV10": -0.03, "optB88-vdW": 0.03, "RPBE": 0.16, "range": "0.19 eV, of values near zero (0.06 eV without RPBE)"}, "clean": {"rev-vdW-DF2": -0.04, "r²SCAN+rVV10": -0.12, "optB88-vdW": -0.02, "RPBE": 0.09}}, "reaction_energy_eV": {"covered": {"rev-vdW-DF2": 0.51, "r²SCAN+rVV10": 0.58, "optB88-vdW": 0.55, "RPBE": 0.59, "range": "0.08 eV, 14% of their mean size (0.07 eV without RPBE)", "signs": "agree"}, "clean": {"rev-vdW-DF2": 0.04, "r²SCAN+rVV10": 0.12, "optB88-vdW": 0.02, "RPBE": -0.09}}, "rise_of_the_top_from_the_clean_face_eV": {"rev-vdW-DF2": 1.06, "r²SCAN+rVV10": 1.2, "optB88-vdW": 0.97, "RPBE": 1.61, "range": "0.64 eV, 53% of their mean size (0.23 eV without RPBE)", "signs": "agree"}, "rates": {"about": "By transition-state theory, at kT/h over the highest in free energy of the top and the two sides, with no tunnelling, diffusion or count of equivalent paths. Where two fragments meet, a constant is per site, and is to be multiplied by both coverages. The adsorbate's atoms vibrate harmonically on a rigid slab, with imaginary modes and those under 50 cm⁻¹ raised to that, which understates the entropy of what is loosely bound. They leave out the layer's own vibrations and the entropy of its arrangements.", "°C": [200, 300, 400], "forward": {"rev-vdW-DF2_zero_point_change_to_the_top_eV": -0.01, "rev-vdW-DF2_prefactor_over_the_top_at_300_°C_per_s": "9.8e+11", "log10_rate_constant_per_s": {"rev-vdW-DF2": [6.3, 7.3, 8.0], "r²SCAN+rVV10": [5.6, 6.8, 7.6], "optB88-vdW": [5.9, 6.9, 7.7], "RPBE": [4.0, 5.4, 6.4], "range": [2.3, 1.9, 1.6], "range_without_RPBE": [0.7, 0.5, 0.4]}}, "backward": {"rev-vdW-DF2_zero_point_change_to_the_top_eV": -0.03, "rev-vdW-DF2_prefactor_over_the_top_at_300_°C_per_s": "1.0e+13", "log10_rate_constant_per_s": {"rev-vdW-DF2": [12.9, 13.0, 13.0], "r²SCAN+rVV10": [13.0, 13.1, 13.1], "optB88-vdW": [13.0, 13.0, 13.0], "RPBE": [11.6, 11.8, 12.0], "range": [1.4, 1.3, 1.1], "range_without_RPBE": [0.1, 0.1, 0.1]}}, "from_the_gas": {"about": "Of an ideal gas that is trapped at every collision, and then either leaves or takes this step, on 15 sites a nm². It assumes a free way to where the path begins, which may be a ready hole in the layer, so the real chance may be orders of magnitude lower.", "collisions_per_site_and_s_at_10_Pa": [11000.0, 9600.0, 8900.0], "log10_chance_per_collision_if_the_way_in_is_free": {"rev-vdW-DF2": [-2.2, -2.8, -3.2], "r²SCAN+rVV10": [-1.9, -2.5, -2.9], "optB88-vdW": [-1.8, -2.4, -2.9], "RPBE": [-15.2, -13.6, -12.4], "range": [13.4, 11.2, 9.5], "range_without_RPBE": [0.4, 0.4, 0.3]}}}, "in_rev-vdW-DF2": {"apart": {"AlH(CH3)2*": "H to 1 Al; Al to a spectator's I", "AlH(CH3)*": "H to 1 Al; Al to a spectator's I (×2)", "CH3*": "C to 1 Al"}, "along_the_path": {"before": {"eV_against_the_top_on_the_structures_mesh": -0.56, "parting_Al1–C2_Å": 1.96, "bonded": "H to 1 Al; Al to a spectator's I"}, "top": {"eV_against_the_top_on_the_structures_mesh": 0.0, "parting_Al1–C2_Å": 2.17, "bonded": "C to 1 Al; H to 1 Al; Al to a spectator's I"}, "after": {"eV_against_the_top_on_the_structures_mesh": -0.51, "parting_Al1–C2_Å": 3.51, "bonded": "C to 1 Al; H to 1 Al; Al to a spectator's I (×2)"}}, "at_the_top": {"bonds_to_the_slab_Å": {"C2–Al(s)": [2.1], "H10–Al(s)": [1.8]}, "own_bonds_Å": {"Al1–C2": 2.17, "Al1–C6": 1.95, "Al1–H10": 1.68}, "bader_charge_e": -0.11, "bader_charges_e": {"Al1": 2.2, "C2": -0.96, "C6": -0.73}, "work_function_eV": {"the_layer_alone": 4.92, "with_it": 4.61}, "wavenumbers_cm-1": "90i 83 101 117 155 173 191 251 329 336 570 588 644 658 680 799 844 960 1179 1251 1348 1395 1396 1634 2845 2939 3015 3024 3026 3107", "to_the_nearest_spectators_Å": ["Al1–I(l) 2.59", "H5–I(l) 2.73", "H3–I(l) 3.33"], "structure_Å": "Al1 0.00 0.00 3.12; C2 0.13 -2.04 2.41; H3 -0.70 -1.56 1.87; H4 -0.16 -2.72 3.22; H5 1.16 -1.66 2.45; C6 0.87 0.45 4.80; H7 0.57 1.45 5.14; H8 0.61 -0.28 5.59; H9 1.97 0.44 4.68; H10 0.62 0.55 1.66; Al(s) 0.61 -2.93 0.58; Al(s) 0.51 0.29 -0.12; I(l) -2.55 0.39 2.91; I(l) 3.78 -2.10 3.07; I(l) -3.54 -3.29 1.72"}}, "notes": ["AlH(CH3)2* is bound differently on the clean face (Al to 2 Al and 1 Ti; C to 1 Al; H to 1 Al), so the two faces' values are of unlike states.", "AlH(CH3)* is bound differently on the clean face (Al to 3 Al and 1 Ti; H to 1 Al), so the two faces' values are of unlike states.", "The clean face's top is no saddle.", "The two faces' tops are bound in unlike ways, so their difference includes a change of path.", "Where a top lies below the reactants or the products, the barrier is only the rise to the higher of those."], "doubts": ["The barrier to getting through the layer from the gas has no estimate here, and may be what limits this step.", "Some of these results are doubtful; see the notes after them."], "notes_on_the_results": {"doubts": ["AlH(CH3)2*, with the layer, moves an atom of the slab by about 1.67 Å, so it doesn't simply lie on the face as that was cut.", "In rev-vdW-DF2 2 of 6 starts of AlH(CH3)2* didn't stay as they were. The lowest of those moved an atom of the surface by 1.8 Å, 0.05 eV below the given state, which may be short-lived.", "In rev-vdW-DF2 2 of 6 starts of AlH(CH3)2* on the clean face didn't stay as they were. The lowest of those became AlH(CH3)* + CH3*, 0.03 eV below the given state, which may be short-lived.", "AlH(CH3)*, with the layer, moves an atom of the slab by about 1.73 Å, so it doesn't simply lie on the face as that was cut.", "AlH(CH3)* has a pose 0.21 eV lower in rev-vdW-DF2 that counts as broken, though its Al–H distance is only 2.32 Å, so its energy depends on where a bond is taken to end.", "In rev-vdW-DF2 2 of 5 starts of AlH(CH3)* didn't stay as they were. The lowest of those became Al(CH3)* + H*, 0.21 eV below the given state, which may be short-lived.", "In rev-vdW-DF2 4 of 5 starts of CH3* didn't stay as they were. The lowest of those moved an atom of the surface by 2.0 Å, 0.61 eV below the given state, which may be short-lived.", "The top, with the layer, moves an atom of the slab by about 1.51 Å, so it doesn't simply lie on the face as that was cut.", "The top is taken against the reactant's rearranged layer too."]}, "run_times": ["a search for a fragment's layers with the learned potential PET-MAD (102 atoms): 2,331 s on 16 vCPUs (AMD EPYC).", "anneals by molecular dynamics, and relaxations with a learned potential, and not DFT (93 atoms): 126 s on one shared H100.", "relaxations with a learned potential, and not DFT (93 atoms): 3 s on one shared H100.", "rev-vdW-DF2 relaxation of a slab in our DFT code, 5 runs (93 atoms): 80 to 173 s each on 16 vCPUs (AMD EPYC, Intel Xeon).", "rev-vdW-DF2 single point on a slab in our DFT code, with a search for lower electronic states, 6 runs (93 to 103 atoms): 29 to 518 s each on 16 vCPUs (AMD EPYC, Intel Xeon).", "a search for a fragment's poses with the learned potential PET-MAD (94 atoms): 1,845 s on 16 vCPUs (Intel Xeon).", "a search for a step's saddles with the learned potential PET-MAD, 3 runs (94 to 103 atoms): 963 to 2,830 s each on 16 vCPUs (AMD EPYC).", "a search for a fragment's poses among spectators with the learned potential PET-MAD (103 atoms): 864 s on 16 vCPUs (AMD EPYC).", "rev-vdW-DF2 search for a saddle and its ends in our DFT code, with the learned potential PET-MAD choosing the steps, 2 runs (103 atoms): 1,288 to 1,572 s each on 16 vCPUs (Intel Xeon).", "r²SCAN+rVV10 single point on a slab in our DFT code, with a search for lower electronic states, 3 runs (93 to 103 atoms): 222 to 472 s each on 16 vCPUs (AMD EPYC, Intel Xeon).", "optB88-vdW single point on a slab in our DFT code, with a search for lower electronic states, 3 runs (93 to 103 atoms): 70 to 144 s each on 16 vCPUs (AMD EPYC, Intel Xeon).", "RPBE single point on a slab in our DFT code, with a search for lower electronic states, 3 runs (93 to 103 atoms): 44 to 119 s each on 16 vCPUs (AMD EPYC, Intel Xeon).", "rev-vdW-DF2 force constants of an adsorbate by finite differences in our DFT code, 2 runs (103 atoms): 635 to 719 s each on 16 vCPUs (Intel Xeon)."]}